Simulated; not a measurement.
{"formula": "Pd9Ag2Sb", "space_group": "P4/mmm", "property": "relaxed structure and formation energy", "method": {"name": "r²SCAN", "program": "dft", "known_error": "On alloys and other crystals with few anions or none in our tests, it missed measured formation enthalpies by 0.05 eV per atom and volumes by 1.5% on average. Its competing phases and elements may have used any of our builds. Put on one zero, their energies agreed within 0.13 meV per atom in nine of ten, but about one magnetic run in fifty ended in another state."}, "notes": ["A learned potential took the relaxation's first steps, and DFT finished it. No distortion of lower symmetry was looked for, except any that an order of spins or orbitals brings, so the crystal may be unstable against one.", "The values with spin–orbit coupling rest on a further run, with no atom moved. All the others leave it out.", "The hull is built from a list of measured and predicted phases of these elements, in the same method. Most of those were relaxed by a learned potential and then loosely by DFT, which in a few left the potential's cell as it was.", "In our tests the cohesive energies of 22 transition metals missed by 0.4 eV per atom on average, and a compound carries its elements' errors in proportion.", "The states at the Fermi level are averaged over about 0.1 eV.", "A label such as Pd1 counts that element's sites, in the structure's order.", "The formation energy is relative to fcc Pd (ferromagnetic in r²SCAN, unlike the real metal; the moments lower that metal by about 10 meV per Pd atom), fcc Ag and rhombohedral Sb.", "Our list of phases has no other structure of this formula, so none was compared."], "structure": {"cell": {"a": 4.041, "c": 11.531}, "sites": [["Pd", "1a", 0, 0, 0], ["Pd", "2e", 0, 0.5, 0.5], ["Pd", "2g", 0, 0, 0.3336], ["Pd", "4i", 0, 0.5, 0.1657], ["Ag", "2h", 0.5, 0.5, 0.3352], ["Sb", "1c", 0.5, 0.5, 0]], "relaxed_in": "r²SCAN", "before_relaxation": {"source": "a calculated one from the Alexandria database", "space_group": "P4/mmm", "cell": {"a": 4.048, "c": 11.848}, "sites": [["Pd", "1a", 0, 0, 0], ["Pd", "2e", 0, 0.5, 0.5], ["Pd", "2g", 0, 0, 0.3334], ["Pd", "4i", 0, 0.5, 0.1658], ["Ag", "2h", 0.5, 0.5, 0.3349], ["Sb", "1c", 0.5, 0.5, 0]]}}, "values": {"formation_energy_eV_per_atom": -0.157, "energy_above_hull_meV_per_atom": 29, "cohesive_energy_eV_per_atom": 3.92, "band_gap_eV": 0.0, "states_at_fermi_level_per_eV_per_atom": 0.68, "unenhanced_sommerfeld_coefficient_mJ_per_K2_per_mol_of_atoms": 1.61, "density_g_per_cm3": 11.42, "volume_Å3_per_atom": 15.69, "magnetic_order": "none", "formation_energy_with_spin_orbit_eV_per_atom": -0.154, "band_gap_with_spin_orbit_eV": 0.0, "states_at_fermi_level_with_spin_orbit_per_eV_per_atom": 0.69, "dimensions_of_bonding": 3, "is_polar": false, "nearest_neighbours_Å": {"Pd–Ag": 2.77, "Pd–Pd": 2.78, "Pd–Sb": 2.78}, "neighbours": {"Pd1": "8 Pd at 2.78 Å and 4 Sb at 2.86 Å [cuboctahedron]", "Pd2": "4 Ag at 2.77 Å and 8 Pd (4 at 2.79 and 4 at 2.86 Å) [cuboctahedron]", "Pd3": "8 Pd (4 at 2.79 and 4 at 2.80 Å) and 4 Ag at 2.86 Å [cuboctahedron]", "Pd4": "8 Pd (2 at 2.78, 2 at 2.80 and 4 at 2.86 Å), 2 Sb at 2.78 Å and 2 Ag at 2.81 Å [cuboctahedron]", "Ag": "12 Pd (4 at 2.77, 4 at 2.81 and 4 at 2.86 Å) [cuboctahedron]", "Sb": "12 Pd (8 at 2.78 and 4 at 2.86 Å) [cuboctahedron]"}, "shortest_distances_of_other_pairs_Å": {"Ag–Ag": 3.8, "Ag–Sb": 3.87}, "lowest_mixture_of_other_formulas": [{"formula": "Pd13Sb2", "space_group": "P-1", "share_of_atoms": 0.625, "formation_energy_eV_per_atom": -0.256, "structure_is_by_analogy": true}, {"formula": "PdAg", "space_group": "R-3m", "share_of_atoms": 0.333, "formation_energy_eV_per_atom": -0.076, "structure_is_from": "the Materials Project"}, {"formula": "Pd", "share_of_atoms": 0.042}], "energy_above_that_mixture_meV_per_atom": 29}, "notes_on_the_results": {"notes": ["No lower state came from starting with parallel or opposed spins."]}, "run_times": {"relaxation_and_ground_state": ["The learned potential PET-MAD, first guess at the structure, which DFT may not use (12 atoms): 10 s on 4 vCPUs (Intel Xeon).", "r²SCAN single point, 9 runs (12 atoms): from 12 s (243 k-points, light settings) to 34 s (243 k-points, spin-polarised, light settings) on 4 vCPUs (Intel Xeon), summing to 3.4 min.", "r²SCAN single point, 4 runs (spin-polarised, light settings): from 9 s (12 atoms, 243 k-points) to 23 s (24 atoms, 108 k-points) on 16 vCPUs (AMD EPYC), summing to 64 s.", "r²SCAN relaxation (12 atoms, 196 k-points, 5 steps): 5 s on 16 vCPUs (AMD EPYC).", "r²SCAN single point with band energies (12 atoms, 256 k-points, bands at 115 k-points): 19 s on 16 vCPUs (Intel Xeon).", "r²SCAN single point with density of states (12 atoms, 147 k-points, 1,176-point k-mesh for the density of states): 8 s on 16 vCPUs (AMD EPYC).", "r²SCAN+SOC single point with density of states (12 atoms, 147 k-points, 1,176-point k-mesh for the density of states): 19 s on 16 vCPUs (AMD EPYC).", "Together these used 45 vCPU-minutes."]}}